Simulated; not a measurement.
{"formula": "La4GeSi3", "space_group": "Cm", "property": "relaxed structure and formation energy", "method": {"name": "r²SCAN", "program": "dft", "known_error": "On alloys and other crystals with few anions or none in our tests, it missed measured formation enthalpies by 0.05 eV per atom and volumes by 1.5% on average. Its competing phases and elements may have used any of our builds. Put on one zero, their energies agreed within 0.13 meV per atom in nine of ten, but about one magnetic run in fifty ended in another state."}, "notes": ["A learned potential took the relaxation's first steps, and DFT finished it. No distortion of lower symmetry was looked for, except any that an order of spins or orbitals brings, so the crystal may be unstable against one.", "The states at the Fermi level are averaged over about 0.1 eV.", "A label such as La1 counts that element's sites, in the structure's order.", "The formation energy is relative to double hcp La, diamond Ge and diamond Si."], "structure": {"cell": {"a": 13.574, "b": 4.605, "c": 6.678, "beta": 90.31}, "sites": [["La", "2a", 0, 0, 0], ["La", "2a", 0.1008, 0, 0.4985], ["La", "2a", 0.2742, 0, 0.9973], ["La", "2a", 0.824, 0, 0.5036], ["Ge", "2a", 0.4547, 0, 0.3113], ["Si", "2a", 0.4586, 0, 0.692], ["Si", "2a", 0.6409, 0, 0.8131], ["Si", "2a", 0.6456, 0, 0.1837]], "relaxed_in": "r²SCAN", "before_relaxation": {"source": "a calculated one from the Open Quantum Materials Database", "space_group": "Cm", "cell": {"a": 13.492, "b": 4.59, "c": 6.675, "beta": 90.26}, "sites": [["La", "2a", 0, 0, 0], ["La", "2a", 0.1019, 0, 0.4996], ["La", "2a", 0.2744, 0, 0.9986], ["La", "2a", 0.8245, 0, 0.5041], ["Ge", "2a", 0.4555, 0, 0.3104], ["Si", "2a", 0.4585, 0, 0.694], ["Si", "2a", 0.6415, 0, 0.8131], ["Si", "2a", 0.646, 0, 0.1861]]}}, "values": {"formation_energy_eV_per_atom": -0.84, "energy_above_hull_meV_per_atom": 9, "cohesive_energy_eV_per_atom": 5.04, "band_gap_eV": 0.0, "states_at_fermi_level_per_eV_per_atom": 0.64, "unenhanced_sommerfeld_coefficient_mJ_per_K2_per_mol_of_atoms": 1.5, "density_g_per_cm3": 5.67, "volume_Å3_per_atom": 26.09, "magnetic_order": "antiferromagnetic", "kind_of_order_is_decided_in_this_method": true, "net_moment_μB_per_formula_unit": 0.0, "dimensions_of_bonding": 3, "is_polar": true, "nearest_neighbours_Å": {"Si–Si": 2.48, "Ge–Si": 2.54, "La–Si": 3.14, "La–Ge": 3.17}, "neighbours": {"La1 and La2": "6 Si at 3.14 to 3.27 Å, 2 Ge at 3.17 to 3.28 Å and 5 La at 3.59 to 3.83 Å", "La3": "5 Si (2 at 3.15, 2 at 3.17 and 1 at 3.24 Å), 1 Ge at 3.22 Å and 3 La (1 at 3.72 and 2 at 3.83 Å)", "La4": "2 Ge at 3.18 Å, 4 Si (2 at 3.19, 1 at 3.22 and 1 at 3.24 Å) and 3 La (1 at 3.76 and 2 at 3.81 Å)", "Ge": "2 Si at 2.54 and 2.73 Å (107° apart) and 7 La at 3.17 to 3.28 Å", "Si1 and Si3": "1 Ge at 2.54 to 2.73 Å, 1 Si at 2.48 to 2.60 Å (Ge–Si–Si 107 to 109°) and 7 La at 3.14 to 3.27 Å", "Si2": "2 Si at 2.48 and 2.60 Å (109° apart) and 7 La at 3.16 to 3.25 Å"}, "lowest_mixture_of_other_formulas": [{"formula": "LaSi", "space_group": "Cmcm", "share_of_atoms": 0.417, "formation_energy_eV_per_atom": -0.809, "structure_is_from": "the Materials Project"}, {"formula": "La4Ge3", "space_group": "I-43d", "share_of_atoms": 0.292, "formation_energy_eV_per_atom": -0.974, "structure_is_by_analogy": true}, {"formula": "La3Si4", "space_group": "Immm", "share_of_atoms": 0.292, "formation_energy_eV_per_atom": -0.783, "structure_is_from": "Alexandria"}], "energy_above_that_mixture_meV_per_atom": 9}, "notes_on_the_results": {"notes": ["The hull is built from a list of measured and predicted phases of these elements, in the same method. Most of those were relaxed by a learned potential and then loosely by DFT, which in a few left the potential's cell as it was. Unlike the crystal, the competing phases and elements weren't searched for opposed orders of spins that no one atom holds, which could lower some of them.", "Learned potentials relaxed some other structures of this formula and put them higher, and DFT didn't calculate them, so one may still be lower. The nearest is in space group Pmm2, and is estimated to lie about 15 meV per atom higher.", "The relaxed crystal is itself among the listed phases, one from OQMD.", "Each spin is spread over several atoms or lies between them. The spin density's absolute value adds up to 0.73 μB per formula unit, and the moments within atomic spheres, without their signs, to 0.22. The state that counts as parallel spins has a net moment of 0.51 μB per formula unit. DFT often gives a metal weak moments that the real one lacks, so this one's may not be real.", "Another opposed order of its spins, which wasn't relaxed, may lie as low, and would have somewhat different moments and bands."]}, "run_times": {"relaxation_and_ground_state": ["The learned potential PET-MAD, first guess at the structure, which DFT may not use (8 atoms): 13 s on 4 vCPUs (AMD EPYC).", "r²SCAN single point, 25 runs: from 14 s (8 atoms, 162 k-points, light settings) to 12 min (16 atoms, 216 k-points, spin-polarised) on 4 vCPUs, summing to 50 min.", "r²SCAN single point, 5 runs (spin-polarised): from 29 s (16 atoms, 81 k-points, light settings) to 17 min (16 atoms, 576 k-points) on 16 vCPUs, summing to 27 min.", "r²SCAN relaxation (8 atoms, 192 k-points, spin-polarised, 5 steps): 67 s on 16 vCPUs (AMD EPYC).", "r²SCAN single point, 3 runs (16 atoms, spin-polarised): from 20 min (216 k-points) to 82 min (240 k-points) on 4 vCPUs (Intel Xeon), summing to 2.6 h.", "r²SCAN single point with band energies (16 atoms, 216 k-points, bands at 168 k-points, spin-polarised): 3.2 min on 16 vCPUs (Intel Xeon).", "Together these used 22 vCPU-hours."]}}